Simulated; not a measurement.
{"material": "amorphous SiO₂/largely crystalline HfO₂ with an oxide layer of 50% La and 50% Sc", "family": "dipole layers between amorphous silica and largely crystalline hafnia", "design": {"dopant": "La", "codopant": "Sc", "share": 50}, "added_cations_1e14_per_cm2": {"La": 3.63, "Sc": 3.63}, "method": "Learned potentials made this structure. NEP89 quenched the two films, and PET-MAD relaxed them, and then, with every mass set to 25 u, melted the middle of the stack at 5000 K, held it at 3200 K for 4.5 ps, cooled it to 1400 K in 9 ps and then to 100 K, and relaxed it. r²SCAN at 500 eV (PAW, Γ point, dipole correction) then relaxed it for up to 12 steps, towards 0.12 eV/Å. Atoms tagged 0 stayed where the potentials put them, and those tagged 2 moved as one body. The undoped stacks' and crystalline oxides' values were calculated beforehand in the DFT code, with the same PAW files. A threshold shift is the vacuum step of a blank, which is the same stack with a layer of HfO₂, less this stack's.", "check_against_measurements": "This method missed its check: for six elements, differences between mean shifts were 0.32 V off, where 0.25 was allowed and predicting no change gives 0.44. That supports a large change's direction, and not its size. The other quantities are unchecked. Measured with Sc alone, in other stacks: −0.05 V for a whole film of its oxide, with fixed charge taken out (Adachi et al., ECS Transactions 11(4), 157, 2007).", "limits": "There is no silicon channel, gate metal or fixed charge, and the layer was put at the interface by hand. The potentials have no explicit long-range electrostatics. PET-MAD's energies favour large dipoles more than r²SCAN's do, so it probably exaggerates differences between layers. The slab's free faces can set its gap. The melt's height is fixed by an assumed volume for each oxide, which the added thickness mostly repeats.", "note": "This is one small glass. Its step scatters from glass to glass by 0.6 to 1.2 V, depending on the layer, so only the mean of many is a prediction. A state's shares are as the DFT code divides it among the atoms, and another division would give other shares.", "zero_of_the_shifts": "The blank only adds HfO₂ to HfO₂, which should shift nothing, yet its vacuum step lies 0.26 ± 0.05 V from that of the stack with no layer, for an unknown cause. So the zero of these shifts is unsure by about that much, and those from the blank were mostly more negative than the measured ones.", "threshold_shift_of_all_cells_V": {"mean": -0.437, "standard_error": 0.065, "cells": 128, "mean_from_the_stack_with_no_layer": -0.172}, "r2SCAN": {"vacuum_step_hafnia_less_silica_eV": -1.335, "slab_gap_eV": 4.361, "highest_filled_state_shares": {"Si": 0.02, "O": 0.94, "Hf": 0.0, "Sc": 0.01, "La": 0.02}, "lowest_empty_state_shares": {"Si": 0.0, "O": 0.09, "Hf": 0.02, "Sc": 0.01, "La": 0.88}, "threshold_shift_V": -0.597, "largest_force_left_eV_per_angstrom": 0.112, "dopants": {"La": {"effective_coordination_number": 4.88, "oxygen_bond_angstrom": 2.414, "share_of_its_oxygens_on_Si": 0.42, "share_of_its_oxygens_on_Hf": 0.63}, "Sc": {"effective_coordination_number": 5.34, "oxygen_bond_angstrom": 2.074, "share_of_its_oxygens_on_Si": 0.39, "share_of_its_oxygens_on_Hf": 0.67}}, "Si_O_Si_bridges": 42, "oxygens_on_one_Si": 13, "O_O_bonds": 0}, "structure_from_the_learned_potentials": {"cell_angstrom": [10.5, 10.5, 29.0], "elements": "Si O O O O Si Si O O O Si O Si O O Si Si O Si Si O O O O O O O Si O O Si O O O O O O O Si O Si Si O O Si O Si O O O O Si O O O O Si O O O Si O O Si O O Si O O Si Si Si O Hf Hf O O O O O O O O Hf O Hf O O O O O Hf O Hf O Hf O O O O O Hf Hf O O Hf Hf O O O O O Hf Hf O O O O Hf Hf O O O O Hf Hf O O O O Hf Hf O O Hf Hf O Hf Hf O O O Hf O Sc O O O O La La Sc O La O La O O Sc O O O O Sc", "tags": "00000101101101110010101010110010110000110110010101101101111000011010010022122212111111222121212112212111221211122211112212211211122222211221221111111111111111111111", "positions_angstrom": [[2.89, 8.423, 5.777], [7.888, 6.806, 6.125], [8.286, 2.009, 7.104], [9.665, 8.575, 5.629], [4.387, 8.602, 5.202], [6.977, 0.564, 13.865], [6.776, 9.222, 8.659], [4.187, 3.427, 9.817], [8.266, 6.153, 13.243], [8.072, 8.752, 7.795], [0.749, 0.168, 12.511], [0.606, 4.55, 12.897], [1.938, 3.24, 6.844], [7.314, 10.401, 9.628], [8.797, 6.288, 19.91], [9.203, 5.003, 9.829], [1.843, 8.073, 8.318], [3.144, 2.26, 6.364], [0.648, 5.425, 16.668], [1.388, 6.0, 6.319], [6.12, 1.942, 10.546], [4.971, 0.527, 5.612], [1.625, 1.19, 13.448], [1.742, 9.541, 5.42], [7.859, 5.378, 10.673], [8.966, 5.626, 8.314], [10.396, 5.805, 10.581], [7.183, 5.906, 12.059], [0.643, 9.047, 7.777], [0.4, 2.81, 6.54], [0.093, 2.0, 10.087], [2.182, 4.626, 6.081], [3.944, 7.851, 11.486], [5.792, 1.704, 13.682], [7.006, 9.18, 5.367], [5.868, 2.868, 6.056], [1.496, 6.551, 7.85], [10.315, 5.756, 6.021], [2.362, 8.195, 11.433], [6.057, 8.11, 9.633], [8.16, 8.385, 6.2], [6.649, 0.479, 11.002], [7.585, 0.507, 12.313], [10.125, 0.452, 6.149], [8.85, 5.644, 6.69], [1.649, 2.376, 10.513], [0.329, 9.528, 6.239], [1.981, 8.138, 9.876], [4.987, 1.571, 8.116], [9.645, 3.391, 9.993], [1.536, 7.0, 12.224], [9.874, 1.693, 7.121], [10.371, 0.915, 11.292], [5.455, 9.919, 11.385], [2.157, 7.042, 5.342], [6.426, 7.388, 12.061], [5.449, 8.306, 11.13], [2.317, 4.879, 10.819], [10.06, 5.714, 15.48], [5.635, 9.435, 7.532], [4.702, 1.822, 6.523], [6.578, 3.609, 8.418], [3.113, 8.473, 7.394], [1.067, 5.503, 11.668], [8.035, 0.826, 15.015], [1.97, 3.516, 8.429], [2.581, 3.566, 9.912], [10.328, 1.296, 8.606], [8.047, 4.34, 6.226], [5.491, 2.659, 9.237], [7.188, 3.207, 6.948], [5.518, 9.542, 5.918], [3.517, 2.195, 21.971], [0.016, 0.725, 23.364], [3.495, 6.706, 15.789], [7.013, 2.195, 21.975], [5.262, 4.682, 23.74], [5.268, 7.124, 23.791], [6.987, 3.739, 18.034], [5.269, 9.932, 23.737], [6.057, 9.764, 14.264], [3.809, 5.901, 17.77], [8.761, 9.216, 19.968], [3.512, 9.894, 19.711], [6.903, 8.856, 18.124], [10.424, 4.941, 19.684], [0.014, 4.723, 21.783], [0.011, 7.446, 21.978], [0.022, 9.974, 21.779], [7.291, 1.157, 18.474], [1.769, 9.929, 23.734], [5.328, 7.413, 18.354], [3.514, 4.724, 21.785], [3.564, 4.853, 19.624], [0.015, 2.198, 21.977], [7.151, 4.981, 19.617], [1.709, 8.842, 20.198], [3.515, 7.444, 21.981], [8.763, 4.682, 23.739], [7.105, 6.389, 18.022], [7.019, 7.442, 21.972], [1.53, 2.335, 18.242], [8.736, 7.692, 18.243], [2.187, 2.026, 16.329], [1.769, 1.871, 23.787], [3.518, 0.725, 23.362], [5.595, 2.358, 18.399], [8.761, 7.127, 23.798], [10.323, 6.26, 18.007], [5.115, 2.182, 16.43], [8.832, 3.699, 20.109], [3.521, 9.969, 21.78], [7.015, 5.976, 23.368], [8.763, 3.312, 22.266], [2.046, 0.703, 19.328], [5.33, 3.518, 20.13], [2.749, 8.228, 14.736], [1.608, 3.472, 20.068], [7.014, 0.727, 23.366], [8.764, 8.562, 22.263], [5.005, 0.702, 19.469], [1.762, 4.679, 23.739], [8.769, 9.935, 23.731], [1.832, 5.989, 19.76], [5.677, 3.72, 14.064], [1.764, 8.56, 22.263], [5.272, 6.021, 19.853], [0.098, 8.869, 18.169], [10.26, 1.303, 18.395], [5.263, 1.876, 23.793], [5.264, 3.315, 22.266], [5.268, 8.56, 22.264], [1.759, 7.121, 23.793], [7.016, 9.972, 21.782], [0.01, 5.975, 23.369], [6.861, 10.127, 19.622], [3.526, 3.249, 18.307], [1.766, 3.313, 22.263], [3.512, 5.974, 23.37], [0.413, 4.04, 17.696], [8.763, 1.875, 23.793], [7.016, 4.72, 21.784], [0.136, 10.213, 19.588], [3.617, 2.934, 14.273], [1.454, 3.03, 14.326], [1.583, 6.893, 16.618], [4.681, 5.153, 15.139], [1.954, 4.732, 15.746], [5.282, 8.728, 20.131], [7.025, 7.777, 14.986], [8.563, 2.29, 16.646], [3.627, 3.624, 16.273], [7.466, 3.842, 14.883], [3.864, 0.653, 14.709], [5.163, 7.67, 16.28], [0.398, 8.071, 14.772], [6.086, 4.789, 12.473], [10.132, 2.969, 14.987], [9.248, 4.537, 14.142], [8.832, 8.058, 16.214], [10.308, 9.706, 13.38], [3.467, 8.573, 18.218], [1.966, 9.663, 11.94], [1.663, 7.553, 18.545]]}, "structure_after_r2SCAN": {"cell_angstrom": [10.5, 10.5, 29.0], "elements": "Si O O O O Si Si O O O Si O Si O O Si Si O Si Si O O O O O O O Si O O Si O O O O O O O Si O Si Si O O Si O Si O O O O Si O O O O Si O O O Si O O Si O O Si O O Si Si Si O Hf Hf O O O O O O O O Hf O Hf O O O O O Hf O Hf O Hf O O O O O Hf Hf O O Hf Hf O O O O O Hf Hf O O O O Hf Hf O O O O Hf Hf O O O O Hf Hf O O Hf Hf O Hf Hf O O O Hf O Sc O O O O La La Sc O La O La O O Sc O O O O Sc", "tags": "00000101101101110010101010110010110000110110010101101101111000011010010022122212111111222121212112212111221211122211112212211211122222211221221111111111111111111111", "positions_angstrom": [[2.89, 8.423, 5.777], [7.888, 6.806, 6.125], [8.286, 2.009, 7.104], [9.665, 8.575, 5.629], [4.387, 8.602, 5.202], [6.982, 0.681, 13.78], [6.776, 9.222, 8.659], [4.189, 3.445, 9.806], [8.292, 6.273, 13.141], [8.072, 8.752, 7.795], [0.711, 0.275, 12.442], [0.608, 4.608, 12.784], [1.938, 3.24, 6.844], [7.318, 10.42, 9.594], [8.784, 6.61, 19.692], [9.208, 5.048, 9.816], [1.843, 8.073, 8.318], [3.144, 2.26, 6.364], [0.645, 5.653, 16.474], [1.388, 6.0, 6.319], [6.147, 1.986, 10.521], [4.971, 0.527, 5.612], [1.621, 1.275, 13.36], [1.742, 9.541, 5.42], [7.861, 5.445, 10.631], [8.966, 5.626, 8.314], [10.406, 5.874, 10.521], [7.181, 5.999, 11.997], [0.643, 9.047, 7.777], [0.4, 2.81, 6.54], [0.089, 2.067, 10.052], [2.182, 4.626, 6.081], [3.933, 7.945, 11.517], [5.812, 1.825, 13.544], [7.006, 9.18, 5.367], [5.868, 2.868, 6.056], [1.496, 6.551, 7.85], [10.315, 5.756, 6.021], [2.351, 8.269, 11.426], [6.03, 8.135, 9.63], [8.16, 8.385, 6.2], [6.666, 0.521, 10.959], [7.616, 0.552, 12.252], [10.125, 0.452, 6.149], [8.85, 5.644, 6.69], [1.635, 2.449, 10.525], [0.329, 9.528, 6.239], [2.014, 8.144, 9.866], [4.987, 1.571, 8.116], [9.639, 3.443, 9.955], [1.52, 7.063, 12.191], [9.874, 1.693, 7.121], [10.322, 1.014, 11.256], [5.442, 9.997, 11.338], [2.157, 7.042, 5.342], [6.425, 7.481, 12.039], [5.429, 8.384, 11.119], [2.346, 4.963, 10.756], [10.053, 5.902, 15.29], [5.635, 9.435, 7.532], [4.702, 1.822, 6.523], [6.578, 3.609, 8.418], [3.113, 8.473, 7.394], [1.086, 5.58, 11.587], [8.029, 0.979, 14.922], [1.97, 3.516, 8.429], [2.59, 3.609, 9.903], [10.328, 1.296, 8.606], [8.047, 4.34, 6.226], [5.487, 2.674, 9.224], [7.188, 3.207, 6.948], [5.518, 9.542, 5.918], [3.508, 2.544, 21.753], [0.007, 1.073, 23.146], [3.481, 6.904, 15.575], [7.003, 2.543, 21.757], [5.252, 5.031, 23.522], [5.258, 7.472, 23.573], [7.0, 4.056, 17.844], [5.259, 10.28, 23.519], [6.046, 9.897, 14.172], [3.767, 6.221, 17.6], [8.753, 9.518, 19.756], [3.5, 10.198, 19.495], [6.893, 9.158, 17.906], [10.416, 5.249, 19.471], [0.004, 5.071, 21.566], [0.002, 7.795, 21.76], [0.013, 10.322, 21.561], [7.295, 1.486, 18.338], [1.76, 10.277, 23.517], [5.305, 7.723, 18.146], [3.505, 5.072, 21.567], [3.551, 5.165, 19.409], [0.005, 2.546, 21.759], [7.139, 5.307, 19.4], [1.699, 9.139, 19.977], [3.506, 7.792, 21.763], [8.753, 5.031, 23.521], [7.083, 6.696, 17.789], [7.01, 7.79, 21.754], [1.535, 2.612, 18.067], [8.729, 7.991, 18.042], [2.219, 2.222, 16.181], [1.76, 2.219, 23.569], [3.508, 1.073, 23.144], [5.603, 2.685, 18.206], [8.752, 7.475, 23.58], [10.308, 6.53, 17.791], [5.209, 2.538, 16.211], [8.824, 4.024, 19.904], [3.512, 10.317, 21.562], [7.006, 6.325, 23.15], [8.754, 3.661, 22.048], [2.031, 1.005, 19.156], [5.322, 3.841, 19.918], [2.752, 8.417, 14.509], [1.614, 3.786, 19.861], [7.004, 1.075, 23.148], [8.755, 8.911, 22.045], [4.98, 0.988, 19.174], [1.753, 5.027, 23.521], [8.76, 10.284, 23.513], [1.814, 6.303, 19.562], [5.69, 3.827, 13.997], [1.755, 8.908, 22.045], [5.258, 6.343, 19.648], [0.095, 9.155, 17.943], [10.268, 1.587, 18.194], [5.253, 2.224, 23.576], [5.255, 3.663, 22.048], [5.258, 8.909, 22.046], [1.749, 7.47, 23.575], [7.006, 10.321, 21.564], [0.001, 6.323, 23.151], [6.846, 10.423, 19.404], [3.526, 3.546, 18.104], [1.756, 3.661, 22.046], [3.503, 6.323, 23.153], [0.416, 4.306, 17.514], [8.754, 2.224, 23.575], [7.007, 5.068, 21.566], [0.129, 10.492, 19.37], [3.609, 3.081, 14.1], [1.47, 3.15, 14.189], [1.586, 7.107, 16.415], [4.688, 5.344, 14.973], [1.954, 4.948, 15.559], [5.264, 9.045, 19.917], [7.004, 7.854, 14.857], [8.559, 2.497, 16.512], [3.612, 3.829, 16.073], [7.504, 3.985, 14.745], [3.861, 0.772, 14.53], [5.112, 7.909, 16.087], [0.353, 8.229, 14.611], [6.083, 4.892, 12.4], [10.165, 3.122, 14.886], [9.272, 4.647, 14.001], [8.831, 8.274, 16.024], [10.219, 9.862, 13.29], [3.447, 8.896, 17.989], [1.891, 9.742, 11.855], [1.662, 7.843, 18.327]]}, "run_times": ["melt and quench of 2 cells with the learned potential PET-MAD, 64 runs (164 atoms): 2,180 to 5,998 s each on 4 vCPUs (AMD EPYC, Intel Xeon).", "r²SCAN relaxation, 128 runs (164 atoms): 141 to 934 s each on 16 vCPUs (AMD EPYC, Intel Xeon).", "HSE06 single point, 4 runs (164 atoms): 595 to 769 s each on 16 vCPUs (AMD EPYC, Intel Xeon)."]}